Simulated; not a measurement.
{"material": "amorphous SiO₂/largely crystalline HfO₂ with an oxide layer of 50% V and 50% Zr", "family": "dipole layers between amorphous silica and largely crystalline hafnia", "design": {"dopant": "V", "codopant": "Zr", "share": 50}, "added_cations_1e14_per_cm2": {"V": 3.63, "Zr": 3.63}, "method": "Learned potentials made this structure. NEP89 quenched the two films, and PET-MAD relaxed them, and then, with every mass set to 25 u, melted the middle of the stack at 5000 K, held it at 3200 K for 4.5 ps, cooled it to 1400 K in 9 ps and then to 100 K, and relaxed it. r²SCAN at 500 eV (PAW, Γ point, dipole correction) then relaxed it for up to 12 steps, towards 0.12 eV/Å. Atoms tagged 0 stayed where the potentials put them, and those tagged 2 moved as one body. The undoped stacks' and crystalline oxides' values were calculated beforehand in the DFT code, with the same PAW files. A threshold shift is the vacuum step of a blank, which is the same stack with a layer of HfO₂, less this stack's.", "check_against_measurements": "This method missed its check: for six elements, differences between mean shifts were 0.32 V off, where 0.25 was allowed and predicting no change gives 0.44. That supports a large change's direction, and not its size. The other quantities are unchecked. No measured shift was compared for V. No measured shift was compared for Zr.", "limits": "There is no silicon channel, gate metal or fixed charge, and the layer was put at the interface by hand. The potentials have no explicit long-range electrostatics. PET-MAD's energies favour large dipoles more than r²SCAN's do, so it probably exaggerates differences between layers. The slab's free faces can set its gap. The melt's height is fixed by an assumed volume for each oxide, which the added thickness mostly repeats.", "note": "This is one small glass. Its step scatters from glass to glass by 0.6 to 1.2 V, depending on the layer, so only the mean of many is a prediction. A state's shares are as the DFT code divides it among the atoms, and another division would give other shares.", "zero_of_the_shifts": "The blank only adds HfO₂ to HfO₂, which should shift nothing, yet its vacuum step lies 0.26 ± 0.05 V from that of the stack with no layer, for an unknown cause. So the zero of these shifts is unsure by about that much, and those from the blank were mostly more negative than the measured ones. This layer's mean shift is negative from the blank and positive from the stack with no layer, so the calculation doesn't show which way it moves a threshold.", "threshold_shift_of_all_cells_V": {"mean": -0.211, "standard_error": 0.069, "cells": 127, "mean_from_the_stack_with_no_layer": 0.052}, "r2SCAN": {"vacuum_step_hafnia_less_silica_eV": -1.514, "slab_gap_eV": 1.681, "highest_filled_state_shares": {"O": 0.96, "Si": 0.0, "Hf": 0.0, "Zr": 0.01, "V": 0.02}, "lowest_empty_state_shares": {"O": 0.29, "Si": 0.02, "Hf": 0.0, "Zr": 0.0, "V": 0.68}, "threshold_shift_V": -0.167, "largest_force_left_eV_per_angstrom": 0.095, "dopants": {"V": {"effective_coordination_number": 3.78, "oxygen_bond_angstrom": 1.711, "share_of_its_oxygens_on_Si": 0.44, "share_of_its_oxygens_on_Hf": 0.25}, "Zr": {"effective_coordination_number": 5.37, "oxygen_bond_angstrom": 2.075, "share_of_its_oxygens_on_Si": 0.2, "share_of_its_oxygens_on_Hf": 0.65}}, "Si_O_Si_bridges": 42, "oxygens_on_one_Si": 12, "O_O_bonds": 0}, "structure_from_the_learned_potentials": {"cell_angstrom": [10.5, 10.5, 30.0], "elements": "O O Si O O Si O Si Si O O O Si O O O O O O O O O O Si O O O O O Si Si O Si Si O O O O Si O O O O Si Si O Si Si Si O O Si Si O Si O O O Si O O O Si O Si O O Si O O O Si O O Hf O O O Hf O Hf O O O O O O Hf O O Hf O O O O O Hf O Hf O Hf O Hf O Hf Hf O Hf Hf Hf O Hf O O Hf O O Hf O Hf O Hf O O O O O O O O Hf Hf O Hf O O O O Hf O Hf O O O Zr V V O O O O V O O O O O O O O V O Zr O Zr Zr O O O O", "tags": "10111001000001111011110001100110010111100010001010000010110100100001101012122121121112211211112112221122221222212121212211221221111211122221121211111111111111111111111111", "positions_angstrom": [[8.403, 6.113, 19.077], [4.267, 9.809, 8.93], [2.509, 2.7, 10.577], [1.642, 5.325, 12.364], [1.228, 2.006, 11.286], [1.011, 0.326, 6.883], [6.202, 9.382, 7.01], [8.307, 0.14, 11.848], [4.406, 6.244, 7.352], [1.91, 1.123, 5.782], [3.037, 5.492, 7.742], [6.726, 3.792, 5.322], [10.164, 8.204, 6.77], [1.162, 6.77, 10.185], [9.794, 0.23, 11.171], [0.443, 2.77, 19.144], [8.704, 3.546, 11.647], [7.624, 4.59, 7.74], [1.717, 6.378, 15.292], [8.36, 0.155, 13.466], [3.538, 3.277, 11.67], [3.305, 1.502, 9.825], [8.337, 10.475, 8.0], [10.288, 6.881, 9.312], [7.386, 8.302, 9.049], [2.034, 3.854, 9.525], [7.716, 9.172, 11.468], [5.408, 3.419, 7.604], [9.9, 5.67, 8.306], [4.172, 3.623, 13.102], [8.715, 9.383, 14.421], [10.489, 1.35, 7.588], [3.357, 1.663, 6.308], [1.915, 6.696, 11.621], [8.288, 2.269, 6.669], [7.833, 3.38, 14.37], [1.895, 10.018, 10.612], [1.552, 9.151, 15.147], [7.719, 7.863, 10.546], [9.252, 4.658, 5.818], [2.946, 2.609, 7.589], [0.332, 9.541, 6.157], [9.894, 8.536, 13.678], [2.288, 4.052, 7.918], [7.985, 3.82, 6.35], [8.599, 2.178, 9.304], [7.808, 2.732, 10.606], [4.647, 9.438, 7.389], [2.857, 0.013, 9.394], [0.233, 6.815, 6.135], [1.908, 10.267, 8.107], [6.268, 4.406, 8.593], [8.918, 1.454, 7.907], [4.84, 5.424, 5.986], [0.974, 8.964, 13.649], [10.433, 8.205, 8.384], [5.011, 9.072, 15.764], [6.58, 3.706, 10.023], [7.622, 9.087, 7.664], [9.102, 7.039, 10.435], [4.16, 0.255, 6.536], [5.475, 5.844, 8.56], [0.869, 0.441, 11.52], [4.175, 7.852, 7.142], [10.364, 5.351, 6.774], [8.543, 8.26, 6.611], [1.026, 4.237, 6.916], [5.907, 7.982, 14.971], [5.761, 5.753, 18.754], [4.233, 2.712, 5.392], [7.336, 1.326, 11.317], [5.255, 3.833, 6.007], [0.391, 5.962, 19.099], [6.662, 0.798, 24.618], [7.002, 2.496, 20.578], [6.666, 4.298, 24.627], [1.411, 0.796, 24.618], [8.414, 9.545, 18.962], [2.707, 9.539, 24.249], [0.053, 1.029, 17.408], [1.37, 2.54, 17.266], [9.432, 2.546, 22.858], [5.642, 7.783, 21.01], [5.26, 9.478, 18.746], [5.537, 0.71, 20.844], [9.104, 7.798, 24.67], [6.71, 6.045, 22.666], [6.884, 6.155, 20.563], [5.499, 4.46, 20.995], [6.707, 9.548, 22.66], [1.814, 6.016, 20.543], [2.919, 10.184, 17.703], [8.452, 2.545, 19.085], [0.478, 9.577, 19.077], [6.712, 2.554, 22.664], [4.76, 4.155, 16.901], [4.429, 0.956, 18.981], [1.459, 6.042, 22.666], [2.709, 2.542, 24.252], [6.663, 7.799, 24.619], [6.835, 9.459, 20.48], [0.302, 4.319, 21.069], [7.959, 9.545, 24.244], [4.179, 9.541, 22.858], [0.045, 0.796, 23.144], [7.96, 2.544, 24.248], [5.15, 7.589, 13.536], [7.96, 6.045, 24.251], [2.708, 6.04, 24.253], [0.044, 7.795, 23.145], [3.852, 7.792, 24.676], [4.294, 4.278, 19.307], [3.857, 4.29, 24.678], [5.979, 6.632, 15.862], [5.293, 7.792, 23.148], [0.29, 7.781, 21.008], [4.182, 6.042, 22.865], [9.545, 0.78, 19.36], [1.411, 7.792, 24.621], [0.048, 4.295, 23.148], [2.891, 4.198, 20.829], [9.58, 7.802, 19.344], [9.104, 0.792, 24.669], [9.431, 9.546, 22.852], [5.561, 2.639, 19.177], [3.852, 0.787, 24.671], [1.462, 2.552, 22.665], [1.69, 7.945, 12.617], [8.041, 0.727, 20.792], [2.844, 0.687, 20.386], [1.771, 9.436, 20.611], [5.298, 4.294, 23.152], [2.77, 7.79, 20.41], [1.766, 2.496, 20.602], [5.03, 1.171, 17.036], [4.184, 2.545, 22.864], [1.458, 9.543, 22.662], [9.107, 4.293, 24.672], [5.293, 0.792, 23.146], [8.104, 7.855, 20.808], [4.407, 2.469, 15.737], [1.415, 4.295, 24.626], [0.304, 0.867, 21.001], [9.432, 6.045, 22.862], [0.522, 9.622, 16.768], [5.099, 6.575, 12.145], [6.086, 5.319, 17.045], [2.57, 1.893, 15.892], [6.5, 6.921, 11.177], [3.156, 4.037, 14.284], [7.47, 4.572, 16.961], [9.088, 3.752, 13.453], [2.848, 5.555, 18.713], [9.668, 5.341, 13.795], [1.113, 10.464, 13.03], [3.607, 6.794, 11.337], [5.041, 2.477, 13.831], [0.064, 3.001, 14.02], [8.021, 4.321, 20.873], [5.132, 4.977, 12.707], [4.168, 9.082, 17.352], [9.282, 9.809, 15.852], [1.128, 4.783, 14.246], [7.363, 8.499, 14.592], [1.569, 6.27, 17.205], [9.464, 4.354, 19.497], [0.106, 7.734, 17.38], [0.896, 4.345, 16.668], [3.36, 7.653, 17.368], [2.99, 2.607, 18.681]]}, "structure_after_r2SCAN": {"cell_angstrom": [10.5, 10.5, 30.0], "elements": "O O Si O O Si O Si Si O O O Si O O O O O O O O O O Si O O O O O Si Si O Si Si O O O O Si O O O O Si Si O Si Si Si O O Si Si O Si O O O Si O O O Si O Si O O Si O O O Si O O Hf O O O Hf O Hf O O O O O O Hf O O Hf O O O O O Hf O Hf O Hf O Hf O Hf Hf O Hf Hf Hf O Hf O O Hf O O Hf O Hf O Hf O O O O O O O O Hf Hf O Hf O O O O Hf O Hf O O O Zr V V O O O O V O O O O O O O O V O Zr O Zr Zr O O O O", "tags": "10111001000001111011110001100110010111100010001010000010110100100001101012122121121112211211112112221122221222212121212211221221111211122221121211111111111111111111111111", "positions_angstrom": [[8.124, 6.174, 18.93], [4.267, 9.809, 8.93], [2.48, 2.688, 10.557], [1.652, 5.285, 12.308], [1.207, 1.987, 11.277], [1.011, 0.326, 6.883], [6.202, 9.382, 7.01], [8.281, 0.112, 11.811], [4.406, 6.244, 7.352], [1.91, 1.123, 5.782], [3.037, 5.492, 7.742], [6.726, 3.792, 5.322], [10.164, 8.204, 6.77], [1.172, 6.77, 10.162], [9.77, 0.21, 11.139], [0.198, 2.913, 18.954], [8.651, 3.517, 11.654], [7.624, 4.59, 7.74], [1.719, 6.379, 15.169], [8.332, 0.142, 13.426], [3.534, 3.275, 11.617], [3.287, 1.493, 9.814], [8.337, 10.475, 8.0], [10.288, 6.881, 9.312], [7.386, 8.302, 9.049], [2.005, 3.845, 9.515], [7.691, 9.139, 11.461], [5.408, 3.419, 7.604], [9.9, 5.67, 8.306], [4.169, 3.586, 13.049], [8.68, 9.351, 14.36], [10.489, 1.35, 7.588], [3.357, 1.663, 6.308], [1.921, 6.672, 11.597], [8.288, 2.269, 6.669], [7.706, 3.603, 14.347], [1.881, 10.003, 10.598], [1.511, 9.118, 15.114], [7.715, 7.838, 10.536], [9.252, 4.658, 5.818], [2.946, 2.609, 7.589], [0.332, 9.541, 6.157], [9.864, 8.513, 13.61], [2.288, 4.052, 7.918], [7.985, 3.82, 6.35], [8.599, 2.178, 9.304], [7.775, 2.705, 10.591], [4.647, 9.438, 7.389], [2.854, 0.001, 9.393], [0.233, 6.815, 6.135], [1.908, 10.267, 8.107], [6.268, 4.406, 8.593], [8.918, 1.454, 7.907], [4.84, 5.424, 5.986], [0.946, 8.932, 13.614], [10.433, 8.205, 8.384], [4.988, 9.038, 15.692], [6.562, 3.688, 10.015], [7.622, 9.087, 7.664], [9.108, 7.029, 10.44], [4.16, 0.255, 6.536], [5.475, 5.844, 8.56], [0.844, 0.418, 11.494], [4.175, 7.852, 7.142], [10.364, 5.351, 6.774], [8.543, 8.26, 6.611], [1.026, 4.237, 6.916], [5.887, 7.93, 14.926], [5.524, 5.73, 18.614], [4.233, 2.712, 5.392], [7.302, 1.293, 11.277], [5.255, 3.833, 6.007], [0.126, 5.987, 18.944], [6.353, 0.831, 24.473], [6.734, 2.518, 20.442], [6.356, 4.331, 24.483], [1.102, 0.829, 24.474], [8.113, 9.558, 18.816], [2.398, 9.572, 24.105], [-0.144, 1.069, 17.314], [1.134, 2.59, 17.121], [9.124, 2.579, 22.714], [5.355, 7.8, 20.867], [5.028, 9.498, 18.648], [5.235, 0.729, 20.728], [8.795, 7.831, 24.526], [6.402, 6.078, 22.522], [6.609, 6.189, 20.429], [5.202, 4.493, 20.863], [6.398, 9.581, 22.516], [1.518, 6.046, 20.408], [2.66, 10.147, 17.616], [8.195, 2.549, 18.966], [0.181, 9.613, 18.955], [6.402, 2.588, 22.52], [4.628, 4.088, 16.761], [4.136, 0.973, 18.899], [1.15, 6.075, 22.522], [2.4, 2.575, 24.108], [6.354, 7.832, 24.475], [6.553, 9.472, 20.348], [-0.008, 4.353, 20.93], [7.65, 9.578, 24.1], [3.87, 9.574, 22.714], [-0.264, 0.829, 23.0], [7.651, 2.577, 24.104], [5.136, 7.54, 13.485], [7.65, 6.078, 24.107], [2.399, 6.073, 24.109], [-0.265, 7.828, 23.001], [3.544, 7.825, 24.532], [4.024, 4.293, 19.189], [3.548, 4.324, 24.534], [5.962, 6.571, 15.803], [4.984, 7.826, 23.004], [-0.006, 7.812, 20.86], [3.873, 6.076, 22.721], [9.233, 0.775, 19.2], [1.102, 7.825, 24.477], [-0.261, 4.328, 23.004], [2.593, 4.23, 20.692], [9.31, 7.83, 19.185], [8.795, 0.826, 24.525], [9.122, 9.579, 22.708], [5.287, 2.644, 19.055], [3.543, 0.82, 24.527], [1.153, 2.585, 22.52], [1.688, 7.916, 12.594], [7.743, 0.738, 20.652], [2.528, 0.723, 20.256], [1.474, 9.467, 20.48], [4.989, 4.328, 23.008], [2.468, 7.828, 20.266], [1.442, 2.551, 20.455], [4.753, 1.057, 16.945], [3.875, 2.578, 22.72], [1.148, 9.576, 22.518], [8.798, 4.326, 24.528], [4.984, 0.826, 23.002], [7.832, 7.888, 20.668], [4.219, 2.394, 15.631], [1.106, 4.328, 24.482], [-0.016, 0.933, 20.838], [9.123, 6.078, 22.718], [0.467, 9.682, 16.712], [5.103, 6.525, 12.106], [5.957, 5.233, 16.965], [2.355, 1.897, 15.784], [6.502, 6.868, 11.135], [3.132, 3.981, 14.221], [7.352, 4.481, 17.02], [9.004, 3.821, 13.437], [2.621, 5.606, 18.593], [9.681, 5.386, 13.7], [1.084, 10.438, 13.002], [3.611, 6.759, 11.302], [4.988, 2.398, 13.77], [-0.074, 3.02, 14.072], [7.729, 4.354, 20.706], [5.149, 4.928, 12.687], [4.014, 9.131, 17.213], [9.23, 9.804, 15.782], [1.108, 4.761, 14.19], [7.342, 8.444, 14.534], [1.409, 6.324, 17.07], [9.172, 4.395, 19.318], [-0.019, 7.782, 17.255], [0.752, 4.414, 16.5], [3.286, 7.671, 17.241], [2.732, 2.632, 18.549]]}, "run_times": ["melt and quench of 2 cells with the learned potential PET-MAD, 64 runs (170 atoms): 2,926 to 6,431 s each on 4 vCPUs (AMD EPYC, Intel Xeon).", "r²SCAN relaxation, 128 runs (170 atoms): 110 to 1,240 s each on 16 vCPUs (AMD EPYC, Intel Xeon).", "HSE06 single point, 3 runs (170 atoms): 637 to 2,384 s each on 16 vCPUs (AMD EPYC, Intel Xeon)."]}